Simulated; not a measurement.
{"material": "amorphous Ti₅₀La₂₈Ge₁₃Ta₉ oxide", "family": "optical oxide films and glasses", "design": {"base": "Ti", "second": "Ta", "second_percent": 9, "third": "La", "third_percent": 28, "fourth": "Ge", "fourth_percent": 13}, "nominal_atomic_percent": {"Ge": 4.48, "La": 9.64, "O": 65.58, "Ta": 3.1, "Ti": 17.21}, "method": "One cell of this glass, which learned potentials quenched from the melt and DFT then relaxed. One cell's values scatter about the glass's. Springs kept the hot anions from pairing. So fast a quench leaves more disorder than a real glass has, and the composition may really crystallise or unmix. VASP then calculated the cells in r²SCAN+rVV10 at one k-point, without spin. A cell counts as relaxed if no force is over 0.15 eV/Å. A learned potential proposes how the ions follow a strain or a field, and directions in which it slides are pinned. That can leave one cell's modulus a fifth too high. The moduli are Voigt's averages, an upper bound. Neighbours are counted within 1.32 times the cation's usual distance to its three nearest anions, and their means are over the cations. The mean bond length averages each kind of bond's median. The formation energy is from the elements' crystals and molecules, whose runs had their own cutoff and k-meshes, with no correction. The electrons' responses are plain r²SCAN's. The spectrum is of independent electrons on a finer mesh, with the empty bands raised by HSE06's shift. Tauc's line is fitted where α is 30,000 to 200,000 per cm, and no gap is given where it ends well below the cells' lowest transitions. The index is at 633 nm, from ε∞ in a finite field, with that spectrum's dispersion.", "check_against_measurements": {"summary": "Against measurements on dense films and bulk glasses of oxides and oxynitrides, this method's mean error, and its root-mean-square error in a change, were: density 1% low and 5% (45 cases); Young's modulus 18% low and 21% (29 cases); index 1% high and 3% (34 cases); dielectric constant κ 3% low and 37% (76 cases); Tauc gap 13% low and 23% (31 cases, and 1 with no value). Over amorphous materials of all sorts, they were 1% high and 2% for 50 bond lengths, and 1% high and 13% for 53 coordination numbers. No formation energy or thermal conductivity was compared.", "properties": {"density": {"bar": "met", "least_change_taken_as_resolved": "12%"}, "Young's modulus": {"bar": "missed, with an error in a change of 21% (23% among films), against a bar of 11% and 64% for predicting no change", "least_change_taken_as_resolved": "26%"}, "refractive index": {"bar": "missed, with an error in a change of 4.1% among films, against a bar of 3.5% and 19% for predicting no change", "least_change_taken_as_resolved": "7%"}, "dielectric constant κ": {"bar": "missed, with an error in a change of 37% (45% among films), against a bar of 15% and 90% for predicting no change", "least_change_taken_as_resolved": "57%"}, "Tauc gap": {"bar": "missed, with an error in a change of 23%, against a bar of 9% and 39% for predicting no change", "least_change_taken_as_resolved": "26%"}, "mean bond length": {"bar": "missed, with an error in a change of 2.7% among films, against a bar of 2% and 22% for predicting no change", "least_change_taken_as_resolved": "4%"}, "mean coordination number": {"bar": "missed, with an error in a change of 13% (15% among films), against a bar of 10% and 69% for predicting no change", "least_change_taken_as_resolved": "17%"}}}, "atoms_in_the_cell": {"Ge": 5, "La": 9, "O": 65, "Ta": 3, "Ti": 17}, "density_g_per_cm3": 5.239, "youngs_modulus_gpa": 90.687, "mean_coordination": 6.059, "mean_bond_length_angstrom": 2.13, "formation_energy_ev_per_atom": -3.211, "bulk_modulus_gpa": 83.812, "shear_modulus_gpa": 34.36, "failures": [], "structure_from_the_learned_potential": {"cubic_cell_side_angstrom": 10.868, "positions_angstrom": {"Ge": [[8.839, 7.579, 7.234], [3.822, 2.978, 7.381], [8.201, 1.784, 8.283], [0.357, 0.747, 0.637], [2.405, 9.264, 9.012]], "La": [[1.338, 6.018, 8.104], [8.673, 6.161, 10.719], [8.075, 0.055, 2.26], [5.683, 10.574, 10.023], [4.47, 6.842, 10.376], [5.191, 8.566, 3.086], [2.953, 3.428, 0.014], [10.138, 1.999, 5.451], [1.139, 9.219, 5.595]], "O": [[6.714, 6.41, 3.769], [8.572, 3.64, 10.485], [7.707, 0.734, 9.538], [4.127, 8.825, 8.882], [8.203, 0.798, 6.827], [3.335, 0.994, 4.84], [3.639, 5.458, 4.017], [7.215, 2.283, 1.864], [2.699, 5.443, 10.0], [6.504, 5.433, 10.053], [4.975, 7.584, 5.388], [6.127, 5.13, 6.247], [8.221, 6.101, 7.97], [6.033, 3.968, 3.754], [0.921, 2.176, 10.284], [9.595, 1.561, 0.79], [7.36, 9.088, 3.605], [8.881, 5.936, 4.889], [4.801, 1.781, 10.797], [10.643, 4.06, 0.961], [10.466, 7.285, 6.607], [3.744, 2.154, 2.635], [8.268, 3.336, 5.478], [8.883, 8.769, 8.525], [5.725, 0.182, 1.815], [2.34, 4.45, 2.26], [3.356, 6.326, 6.991], [4.716, 4.104, 8.404], [8.073, 8.43, 5.902], [1.422, 8.48, 7.855], [10.816, 10.781, 9.869], [2.048, 8.365, 10.475], [9.746, 2.964, 3.155], [7.726, 9.523, 0.179], [1.118, 7.719, 2.02], [8.786, 0.213, 4.517], [4.322, 9.117, 0.71], [1.127, 1.902, 1.946], [0.757, 0.272, 4.132], [0.375, 4.704, 6.141], [10.237, 10.135, 1.5], [1.622, 2.934, 4.185], [5.966, 0.029, 4.84], [0.592, 0.478, 6.95], [3.396, 7.216, 2.078], [5.921, 6.878, 1.389], [2.505, 0.135, 9.035], [0.283, 5.431, 3.309], [5.668, 6.921, 8.108], [10.098, 8.339, 3.899], [2.233, 2.747, 8.116], [6.001, 9.789, 7.153], [9.948, 2.296, 8.355], [2.973, 9.757, 3.177], [4.682, 1.452, 7.344], [10.526, 5.051, 9.382], [4.989, 4.117, 1.257], [3.798, 3.746, 5.782], [7.333, 3.306, 8.124], [3.509, 9.567, 6.329], [1.599, 7.014, 4.708], [8.794, 7.287, 2.081], [1.916, 10.729, 1.179], [7.961, 4.848, 1.783], [10.067, 8.043, 10.833]], "Ta": [[6.192, 5.206, 2.218], [2.258, 0.686, 3.174], [6.498, 5.013, 8.245]], "Ti": [[8.797, 3.111, 1.476], [8.341, 7.557, 3.893], [4.927, 8.354, 7.135], [10.778, 5.995, 5.105], [4.399, 5.839, 5.701], [10.32, 8.347, 1.981], [5.37, 1.938, 1.619], [7.565, 10.352, 5.614], [2.622, 8.915, 1.286], [7.351, 4.67, 4.911], [2.09, 6.303, 3.037], [1.046, 1.154, 8.508], [0.509, 3.696, 2.592], [9.29, 9.542, 10.123], [3.27, 3.534, 3.9], [4.508, 0.2, 5.978], [10.267, 3.407, 9.948]]}}, "structure_relaxed_by_dft": {"cubic_cell_side_angstrom": 10.832, "positions_angstrom": {"Ge": [[8.771, 7.459, 7.216], [3.802, 2.955, 7.41], [8.221, 1.708, 8.247], [0.312, 0.733, 0.667], [2.413, 9.232, 8.986]], "La": [[1.355, 6.004, 8.05], [8.658, 6.239, 10.657], [8.041, 0.139, 2.334], [5.622, 10.552, 10.016], [4.468, 6.794, 10.294], [5.207, 8.579, 3.024], [2.925, 3.423, 0.008], [10.153, 1.974, 5.452], [1.142, 9.178, 5.559]], "O": [[6.666, 6.378, 3.727], [8.552, 3.652, 10.401], [7.819, 0.555, 9.472], [4.141, 8.808, 8.816], [8.244, 0.738, 6.792], [3.453, 1.159, 4.738], [3.593, 5.389, 4.034], [7.167, 2.319, 1.825], [2.677, 5.435, 9.937], [6.516, 5.454, 9.988], [4.979, 7.564, 5.327], [6.094, 5.05, 6.22], [8.226, 5.917, 7.874], [5.953, 3.941, 3.694], [0.88, 2.16, 10.28], [9.498, 1.545, 0.791], [7.356, 9.073, 3.657], [8.82, 5.874, 4.883], [4.814, 1.792, 10.727], [10.595, 4.045, 0.952], [10.421, 7.239, 6.617], [3.669, 2.19, 2.518], [8.186, 3.254, 5.454], [8.682, 8.538, 8.609], [5.672, 0.209, 1.823], [2.296, 4.452, 2.238], [3.387, 6.382, 6.981], [4.691, 4.098, 8.422], [8.022, 8.336, 5.896], [1.446, 8.462, 7.803], [10.733, 10.733, 9.862], [2.04, 8.316, 10.439], [9.675, 2.971, 3.137], [7.651, 9.516, 0.276], [1.109, 7.699, 2.039], [8.865, 0.16, 4.523], [4.309, 9.088, 0.679], [1.071, 1.875, 1.977], [0.849, 0.303, 4.2], [0.365, 4.659, 6.123], [10.24, 10.186, 1.684], [1.586, 2.95, 4.202], [6.037, 0.125, 4.781], [0.589, 0.438, 6.971], [3.397, 7.187, 2.094], [5.924, 6.902, 1.329], [2.502, 0.14, 9.07], [0.249, 5.416, 3.304], [5.728, 6.915, 8.009], [10.073, 8.244, 3.93], [2.208, 2.736, 8.147], [6.007, 9.791, 7.058], [9.936, 2.3, 8.312], [2.993, 9.726, 3.171], [4.662, 1.428, 7.345], [10.509, 5.114, 9.371], [4.932, 4.181, 1.171], [3.748, 3.747, 5.828], [7.259, 3.173, 8.133], [3.534, 9.602, 6.22], [1.592, 6.955, 4.72], [8.755, 7.282, 2.082], [1.919, 10.687, 1.178], [7.926, 4.861, 1.722], [10.0, 8.173, 0.026]], "Ta": [[6.157, 5.222, 2.161], [2.286, 0.695, 3.129], [6.509, 4.924, 8.204]], "Ti": [[8.772, 3.134, 1.448], [8.32, 7.505, 3.894], [4.95, 8.33, 7.074], [10.723, 5.96, 5.095], [4.4, 5.836, 5.68], [10.279, 8.366, 1.979], [5.339, 1.959, 1.602], [7.566, 10.275, 5.572], [2.612, 8.861, 1.287], [7.302, 4.589, 4.865], [2.079, 6.256, 3.035], [1.029, 1.131, 8.528], [0.498, 3.689, 2.59], [9.109, 9.6, 10.039], [3.264, 3.468, 3.967], [4.555, 0.248, 5.911], [10.244, 3.451, 9.891]]}}, "run_times": ["melt and quench on the learned potential PET-MAD-S 1.6 (with VASP's single points, to correct its pressure), 6 runs (96 to 104 atoms): 9,037 to 14,519 s each on 4 vCPUs (AMD EPYC).", "r²SCAN+rVV10 relaxation in VASP, 6 runs (96 to 104 atoms): 1,707 to 3,085 s each on 16 vCPUs (AMD EPYC, Intel Xeon).", "r²SCAN response to a field in VASP, 4 runs (99 to 104 atoms): 1,836 to 4,174 s each on 16 vCPUs (AMD EPYC, Intel Xeon).", "r²SCAN+rVV10 force constants in VASP, 4 runs (99 to 104 atoms): 1,896 to 4,065 s each on 16 vCPUs (AMD EPYC).", "r²SCAN+rVV10 elastic constants in VASP, 6 runs (96 to 104 atoms): 2,926 to 6,471 s each on 16 vCPUs (AMD EPYC, Intel Xeon).", "HSE06 levels in VASP, 4 runs (99 to 104 atoms): 252 to 521 s each on 16 vCPUs (AMD EPYC, Intel Xeon).", "r²SCAN optical spectrum in VASP, 4 runs (99 to 104 atoms): 673 to 1,876 s each on 16 vCPUs (AMD EPYC, Intel Xeon)."]}